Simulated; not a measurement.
{"title": "A matched pair for the selective deposition of HfO₂: Hf(NMe₂)₄, with BuSH as the inhibitor, on W(110) and on chlorinated HfO₂", "precursor": "Hf(NMe₂)₄ [tetrakis(dimethylamido)hafnium]", "inhibitor": "BuSH [butanethiol]", "co-reactant": "H₂O [water]", "series": ["Selective deposition: Hf(NMe₂)₄ [tetrakis(dimethylamido)hafnium], after BuSH [butanethiol], on two surfaces. The first is bare W(110), and the second is each member in turn"], "method": "Plane-wave PAW DFT, on periodic slabs. Learned potentials quenched any glass and proposed the poses and paths, and r²SCAN+rVV10 refined the lowest, so it gives the structures, bond lengths and charges. The other functionals' energies are single points on those structures, with hybrids only where the slab has a gap. A lower pose or path may exist, and only a few sorts of first reaction were searched. On a layer those were up to three sorts at what is left of the surface, and one attack on the inhibitor.", "known_errors": "Such calculations failed our test of whether they predict a measured selectivity. A kinetic rule, which we fixed beforehand, turned their energies into a call of growth on one surface, on the other, or with no selectivity. It was right for 22 of 50 published cases (44%), where always saying “no selectivity” is right for 25. Of the 25 selective cases it got 6 and had 3 backwards, and it called 9 of the other 25 selective. Where all the functionals agreed it was right for 19 of 38. On 24 further cases it got 11, as does that same guess. This tests the slabs, the energies and that rule together, and says nothing of any one energy's accuracy. The simpler comparisons of rates that are given here weren't tested themselves, and neither they nor the methods' agreement should be read as a forecast of whether or where a film grows. Each surface is one small, ideal patch, which is taken to stay as it is. A rate is that of the most reactive site that was found, however scarce, so a face with few such sites can seem as reactive as one with many. Steps, grain boundaries, dirt, later reactions, the precursor's decomposition in the gas and the growth of nuclei are left out, so a ratio of first steps' rates isn't a film's selectivity. This method's transition states missed our check against measurements: r²SCAN+rVV10 put 18 of 19, mostly of small molecules on silicon and metals, lower against the gas than experiments do, and was off by 0.38 eV on average (76% of their mean size, or 3.7 decades in a rate at 250 °C), and rev-vdW-DF2 by 0.30 eV (59%). A second check judged r²SCAN+rVV10's mean errors by pass marks that we fixed beforehand. Its measurements are mostly of small molecules, and its desorptions mostly of weakly bound ones, near 200 K. The 55 free-energy barriers to desorption from metals were 22% off, mostly too high, which passes, but is no better than guessing one value for all (rev-vdW-DF2 was 30% off, mostly too low, and misses). Without Au and Ag r²SCAN+rVV10's error is 32%, which would miss. The 31 on bare oxides and graphite were 18% off, which passes (rev-vdW-DF2 was 29% off, and misses). The 20 prefactors of desorption were 1.5 decades off, mostly too high, which only just passes, but is no better than guessing one value for all. The 16 free-energy barriers to a first reaction on metals were 26% off, mostly too low, which misses (rev-vdW-DF2 was 26% off, mostly too low, and misses). The 14 free-energy barriers to a layer's decomposition on metals were 51% off, mostly too high, which misses, and is no better than guessing one value for all (rev-vdW-DF2 was 50% off, and misses). The worst was four times too high, in a perfect layer that left its fragments no free site, and 3 more layers gave no value. The 10 chances that a precursor reacts at a collision were 4.2 decades off, too high in 8, which misses, and is no better than guessing one value for all (rev-vdW-DF2 was 4.0 decades off, too high in 8, and misses). About half of those references are our estimates from the dose that saturates a face, whereas the calculation is for its best site. The 12 chances that H₂ or CH₄ reacts at a collision with a metal were 1.6 decades off, too high in 12, which passes (rev-vdW-DF2 was 1.0 decades off, too high in 10, and passes). The 43 full layers' densities were 27% off, which misses. On metals the outcome was right for 42 of 43 molecules that react on heating, and 18 of 27 that leave whole, which misses. Another 5 of its slowest cases hadn't ended. No rate was checked for a precursor of Mo, Ru or Hf, on a native oxide, or for any precursor on a layer.", "definitions": "Energies are electronic ones, in eV, with no zero-point term. A binding energy, a top and a reaction energy count from the surface and the molecule apart, and are negative where they lie lower. A reaction's top is its highest saddle, or what stands in for one, and its products may lie higher still. Its barrier is that top above the whole molecule's bound state, as it's given. No barrier was searched between that state and the gas or a path's start, so the desorption barrier is taken as the binding's size. A reaction's values are those of the site where its path was followed, and its product may lie lower at another. A table of the fastest reaction's rates takes each method's own fastest at each temperature. But on a layer each reaction's way in from the gas was followed too, and gives the top where it's the harder step. A layer's loss counts from the intact layer, with any co-reactant apart. It's that of one of the better-held molecules, so a weaker one may go sooner, and the last ones later. A method that has no value for it is given r²SCAN+rVV10's in the fates. Those and the uptakes are a freshly dosed layer's, before any co-reactant. A star marks what is bound to the surface, and ·H a molecule or ligand that has taken up a hydrogen.", "rates": {"about": "Rates are by transition-state theory, from each named method's energies on r²SCAN+rVV10's structures, with a value for each temperature. The spread is the range of the methods' logarithms. rev-vdW-DF2 and optB88-vdW are close kin, so their agreement shows little. Gases are ideal, with their translation, rigid rotation, symmetry number and spin. Calculated vibrations are r²SCAN+rVV10's harmonic ones, of the whole molecule and of the surface's light atoms that it engages. A small imaginary one counts as real, and any under 50 cm⁻¹ is raised to that. Estimated vibrations come from a rule of ours, which turns a gas's rigid motions into soft vibrations and is fitted to calculated ones, so their prefactors are only typical ones. On 919 calculated states, most of them outside that fit, it misses the free energy's thermal part by 12% on average (about 13-fold in a rate at 280 °C), and by far more with bulky ligands, so it's shifted to match a like calculated state where there is one. For a bulky precursor that is bonded or reacting on an insulator's layer, that shift instead comes from fits of ours to how tightly its structure is held, made on about 4,000 calculated states. With each face left out in turn, they miss those states' thermal part by 5% on average (about threefold in a rate at 250 °C). They're less sure in the most crowded states, and at a top that is no saddle. On a conductor's layer the same fits are used, and are less sure, since they were made on insulators. They're corrected there by half of their mean miss on the clean face, for that precursor or else for others. Every site is taken to cover 0.2 nm², to match the calculated one, to ignore its neighbours and to trap each molecule that strikes it while it's empty. Desorption follows from that by detailed balance. “At once” marks a constant over kT/h, about 10¹³ s⁻¹, where this theory fails and no spread is given. A reaction's rate is how fast an unreacted site is converted for good, if that were its only reaction. A product can fall back until its by-product leaves, or until a further step uses it up, which is assumed to take a second. Only the time that a site spends unreacted is counted, so a rate can exceed that step's. A reaction with no barrier, whose product lies below the bound molecule, is taken straight from the gas, with no wait as that molecule, so its rate is an upper limit. A layer's group that leaves as a molecule counts as lost only once it's in the gas. An H atom that splits off an arriving molecule on a metal is assumed not to return. The rate includes the wait for a molecule, so it can't exceed the collisions, and methods that all reach that limit may still differ on the barrier. Tunnelling, other conformers and a weakly bound molecule's free gliding are left out, so the spread isn't the whole error. These are single steps on an ideal face, and not rates of growth.", "celsius": [150, 250, 350], "pressures_Pa": {"precursor": 10, "inhibitor": 100, "co-reactant": 100}}, "surfaces": {"W(110)": {"is": "bare W(110)", "work_function_eV": {"r²SCAN+rVV10": 4.99}}, "chlorinated HfO₂": {"is": "chlorinated monoclinic HfO₂(-111), with 2.3 terminal Cl and 6.9 bridging Cl per nm²", "note": "Its Cl are crowded, as close as about 3 Å, so taking one off also releases strain.", "slab's_band_edges_from_the_vacuum_eV": {"r²SCAN+rVV10": {"highest_filled": -7.85, "lowest_empty": -4.2}, "HSE06-D3(BJ)": {"highest_filled": -8.45, "lowest_empty": -3.81}}}}, "precursor_on_the_clean_surfaces": {"W(110)": {"cell": "1.13 nm², 64 atoms before the gas, 3×3 k-points and 510 eV", "whole_molecule": {"held_by": "3 bonds between its Hf and the face's W and 3 bonds between its N and the face's W", "shortest_distances_Å": {"its Hf to the face's W": 2.97, "its N to the face's W": 2.3}, "its_most_stretched_bond": "Hf–N, by 7%", "bader_charge_of_the_bound_molecule_e": -0.37, "binding_energy_eV": {"r²SCAN+rVV10": -4.02, "rev-vdW-DF2": -3.41, "optB88-vdW": -3.36, "spread": "0.66 eV (16%)"}, "vibrations": "calculated", "desorption": {"log10_prefactor_per_second_at_250_C": 23.8, "log10_rate_constant_per_second": {"r²SCAN+rVV10": [-23.7, -14.6, -8.5], "rev-vdW-DF2": [-16.6, -8.8, -3.6], "optB88-vdW": [-15.9, -8.3, -3.2], "spread": [7.8, 6.3, 5.3]}}}, "fastest_reaction_by_r²SCAN+rVV10_at_250_C": {"equation": "Hf(NMe₂)₄ → C₈H₂₃HfN₄* + H*, by C–H scission", "sort": "scission of one of its C–H bonds", "lengths_at_its_top_Å": {"C–H, parting": 1.48}, "bader_charge_of_the_gas's_atoms_at_its_end_e": -1.24, "reaction_energy_eV": {"r²SCAN+rVV10": -4.89, "rev-vdW-DF2": -4.13, "optB88-vdW": -3.96, "spread": "0.93 eV (19%)"}, "vibrations": "calculated", "log10_prefactor_per_second_at_250_C": 13.2}, "other_reactions": [{"equation": "Hf(NMe₂)₄ → Hf(NMe₂)₃* + NMe₂*", "doubts": ["Some of these results are doubtful; see the notes after them."], "r²SCAN+rVV10": {"reaction_energy_eV": -4.24}, "notes_on_the_results": {"doubts": ["At 250 °C its product mostly falls back.", "One of its bonds parts where no saddle was located, so its saddle is that of another stage."]}}]}, "chlorinated HfO₂": {"whole_molecule": {"held_by": "no bond or hydrogen bond, going by distances", "shortest_distances_Å": {"its H to the face's Cl": 2.72}, "bader_charge_of_the_bound_molecule_e": 0.04, "binding_energy_eV": {"r²SCAN+rVV10": -0.73, "rev-vdW-DF2": -0.64, "optB88-vdW": -0.94, "HSE06-D3(BJ)": -0.92, "spread": "0.30 eV (41%)"}, "vibrations": "calculated", "desorption": {"log10_rate_constant_per_second": {"r²SCAN+rVV10": [11.9, "at once", "at once"], "rev-vdW-DF2": ["at once", "at once", "at once"], "optB88-vdW": [9.4, 11.4, 12.6], "HSE06-D3(BJ)": [9.6, 11.5, 12.7]}}}, "fastest_reaction_by_r²SCAN+rVV10_at_250_C": {"equation": "Cl* + Hf(NMe₂)₄ → NMe₂* + HfCl(NMe₂)₃", "doubts": ["Some of these results are doubtful; see the notes after them."], "sort": "a swap of its NMe₂ for the face's Cl", "lengths_at_its_top_Å": {"Hf–N, parting": 3.21, "Hf–Cl, forming": 2.57, "N–Hf, forming": 2.1}, "reaction_energy_with_the_by_product_in_the_gas_eV": {"r²SCAN+rVV10": -0.1, "rev-vdW-DF2": -0.06, "optB88-vdW": -0.11, "HSE06-D3(BJ)": -0.04, "spread": "0.07 eV (70%)"}, "desorption_barrier_of_the_by_product_eV": {"r²SCAN+rVV10": 0.62, "rev-vdW-DF2": 0.55, "optB88-vdW": 0.79, "HSE06-D3(BJ)": 0.81, "spread": "0.26 eV (42%)"}, "vibrations": "calculated", "log10_prefactor_per_second_at_250_C": 9.7, "notes_on_the_results": {"doubts": ["Another proposed path, which might be lower, came to nothing in DFT."]}}}}, "inhibitor_on_the_clean_surfaces": {"W(110)": {"cell": "1.13 nm², 64 atoms before the gas, 3×3 k-points and 510 eV", "whole_molecule": {"held_by": "2 bonds between its S and the face's W", "shortest_distances_Å": {"its S to the face's W": 2.42}, "bader_charge_of_the_bound_molecule_e": -0.22, "binding_energy_eV": {"r²SCAN+rVV10": -2.16, "rev-vdW-DF2": -1.87, "optB88-vdW": -1.83, "spread": "0.33 eV (15%)"}, "vibrations": "calculated", "desorption": {"log10_prefactor_per_second_at_250_C": 18.3, "log10_rate_constant_per_second": {"r²SCAN+rVV10": [-6.5, -1.8, 1.4], "rev-vdW-DF2": [-3.0, 1.1, 3.8], "optB88-vdW": [-2.5, 1.5, 4.2], "spread": [4.0, 3.3, 2.8]}}}, "fastest_reaction_by_r²SCAN+rVV10_at_250_C": {"equation": "BuSH → SBu* + H*, by S–H scission", "doubts": ["Some of these results are doubtful; see the notes after them."], "sort": "scission of its S–H bond", "bader_charge_of_the_gas's_atoms_at_its_end_e": -1.09, "reaction_energy_eV": {"r²SCAN+rVV10": -3.86, "rev-vdW-DF2": -3.41, "optB88-vdW": -3.32, "spread": "0.54 eV (14%)"}, "vibrations": "calculated", "notes_on_the_results": {"doubts": ["No barrier was found on the path to its product, so its rate is an upper limit."]}}, "other_reactions": [{"equation": "BuSH → C₄H₉* + S* + H*, in which further bonds part too", "doubts": ["Some of these results are doubtful; see the notes after them."], "r²SCAN+rVV10": {"reaction_energy_eV": -5.55}, "notes_on_the_results": {"doubts": ["Bonds other than its own changed too, and the energies include that.", "A path with a saddle 0.62 eV lower was passed over, for its poorer product or its other stages.", "Its reaction energy is that of a lower form of the product, to which no way was calculated."]}}]}, "chlorinated HfO₂": {"whole_molecule": {"held_by": "1 hydrogen bond between its H and the face's Cl", "shortest_distances_Å": {"its H to the face's Cl": 2.56}, "bader_charge_of_the_bound_molecule_e": 0.03, "binding_energy_eV": {"r²SCAN+rVV10": -0.53, "rev-vdW-DF2": -0.48, "optB88-vdW": -0.64, "HSE06-D3(BJ)": -0.65, "ωB97M-V": -0.6, "spread": "0.17 eV (32%)"}, "vibrations": "calculated", "desorption": {"log10_prefactor_per_second_at_250_C": 16.9, "log10_rate_constant_per_second": {"r²SCAN+rVV10": [11.9, 12.9, "at once"], "rev-vdW-DF2": [12.5, "at once", "at once"], "optB88-vdW": [10.5, 11.8, 12.6], "HSE06-D3(BJ)": [10.5, 11.7, 12.5], "ωB97M-V": [11.1, 12.2, 12.9], "spread": [2.0, null, null]}}}, "fastest_reaction_by_r²SCAN+rVV10_at_250_C": {"equation": "Cl* + BuSH → SBu* + HCl", "sort": "condensation of its S–H with the face's Cl", "lengths_at_its_top_Å": {"H–S, parting": 1.46, "H–Cl, forming": 1.71, "S–Hf, forming": 2.82}, "reaction_energy_with_the_by_product_in_the_gas_eV": {"r²SCAN+rVV10": 0.51, "rev-vdW-DF2": 0.46, "optB88-vdW": 0.39, "HSE06-D3(BJ)": 0.36, "ωB97M-V": 0.48, "spread": "0.15 eV (29%)"}, "desorption_barrier_of_the_by_product_eV": {"r²SCAN+rVV10": 0.37, "rev-vdW-DF2": 0.34, "optB88-vdW": 0.38, "HSE06-D3(BJ)": 0.39, "ωB97M-V": 0.31, "spread": "0.08 eV (22%)"}, "vibrations": "calculated", "log10_prefactor_per_second_at_250_C": 11.1}}}, "inhibitor_layers": {"W(110)": {"form": "a layer of C₄H₉S from BuSH, held by S–W bonds (BuSH → C₄H₉S* + ½ H₂)", "molecules_in_the_cell": 9, "molecules_per_nm2": 6.1, "height_Å": 8.1, "bonds_to_the_face": {"S–W": {"for_each_molecule": 2.9, "mean_Å": 2.48}}, "share_of_the_face_hidden_from_above": 0.99, "widest_opening_from_above_Å": 0.4, "widest_opening_with_one_missing_Å": 3.0, "energy_of_adding_the_first_eV": {"r²SCAN+rVV10": -2.84, "rev-vdW-DF2": -2.58, "optB88-vdW": -2.56, "spread": "0.28 eV (10%)"}, "loss_by_heat": {"equation": "C₄H₉S* → C₄H₉* + S*", "doubts": ["Some of these results are doubtful; see the notes after them."], "vibrations": "calculated and estimated", "notes_on_the_results": {"doubts": ["By r²SCAN+rVV10 at 250 °C its product mostly falls back, so its rate of crossing is an upper limit on its decomposing by this path.", "In C₄H₉S* → C₄H₉* + S* nothing was followed to the gas. Its products were reached by no joined path, and may still lie far above their lowest places. So the molecule may decompose nearly as fast as it crosses that top.", "Its reaction energy is that of a lower form of the product, to which no way was calculated.", "The layer is crowded, in that its weakest molecule gains 0.6 eV less than a lone one in r²SCAN+rVV10. Any one molecule's loss can relieve that, so a fast loss may only thin the layer."]}}, "loss_by_H₂O": {"equation": "C₄H₉S* + H₂O → BuSH + OH*", "doubts": ["Some of these results are doubtful; see the notes after them."], "note": "In r²SCAN+rVV10 its top is crossed far faster than this, and the rate is set by the escape of what leaves.", "vibrations": "calculated", "notes_on_the_results": {"doubts": ["This is of H₂O's binding. The face has rearranged under the bound molecule, in that 1 of its W–S bonds parted. The binding includes that, and no barrier to it was searched for.", "The layer is crowded, in that its weakest molecule gains 0.6 eV less than a lone one in r²SCAN+rVV10. Any one molecule's loss can relieve that, so a fast loss may only thin the layer."]}}}, "chlorinated HfO₂": {"no_layer": "No layer was built, since by r²SCAN+rVV10 the whole molecule leaves within a second even at 100 °C, and no reaction that was found would leave a lasting product within an hour at 1 kPa and up to 400 °C."}}, "precursor_on_a_full_layer": {"W(110)": {"note": "These take the layer as given, though r²SCAN+rVV10 doesn't show it to stay at 150 or 250 or 350 °C.", "cell": "1.48 nm², with 210 atoms in the slab and its layer, 2×2 k-points and a cutoff of 510 eV", "whole_molecule": {"held_by": "no bond or hydrogen bond, going by distances", "shortest_distances_Å": {"its H to an inhibitor's H": 2.23}, "height_of_its_Hf_above_the_undisturbed_layer's_highest_heavy_atom_Å": 4.3, "bader_charge_of_the_bound_molecule_e": 0.01, "binding_energy_eV": {"r²SCAN+rVV10": -0.49, "rev-vdW-DF2": -0.42, "optB88-vdW": -0.67, "spread": "0.25 eV (51%)"}, "vibrations": "estimated", "desorption": {"log10_rate_constant_per_second": {"r²SCAN+rVV10": ["at once", "at once", "at once"], "rev-vdW-DF2": ["at once", "at once", "at once"], "optB88-vdW": [12.4, "at once", "at once"]}}}}}, "precursor_on_a_layer_with_one_molecule_missing": {"W(110)": {"note": "These take the layer as given, though r²SCAN+rVV10 doesn't show it to stay at 150 or 250 or 350 °C.", "cell": "1.48 nm², with 196 atoms in the slab and its layer, 2×2 k-points and a cutoff of 510 eV", "whole_molecule": {"held_by": "no bond or hydrogen bond, going by distances", "shortest_distances_Å": {"its N to an inhibitor's H": 2.6}, "height_of_its_Hf_above_the_undisturbed_layer's_highest_heavy_atom_Å": 3.1, "bader_charge_of_the_bound_molecule_e": 0.01, "binding_energy_eV": {"r²SCAN+rVV10": -0.66, "rev-vdW-DF2": -0.57, "optB88-vdW": -0.87, "spread": "0.30 eV (45%)"}, "vibrations": "estimated", "desorption": {"log10_rate_constant_per_second": {"r²SCAN+rVV10": [12.6, "at once", "at once"], "rev-vdW-DF2": ["at once", "at once", "at once"], "optB88-vdW": [10.1, 11.8, 13.0]}}}, "fastest_reaction_by_r²SCAN+rVV10_at_250_C": {"equation": "Hf(NMe₂)₄ → C₈H₂₃HfN₄* + H*, by C–H scission", "doubts": ["Its way in between the inhibitors wasn't followed all the way from the gas, and may have a higher point.", "Some of these results are doubtful; see the notes after them."], "sort": "scission of one of its C–H bonds", "lengths_at_its_top_Å": {"C–H, parting": 1.94}, "reaction_energy_eV": {"r²SCAN+rVV10": 0.34, "rev-vdW-DF2": 0.52, "optB88-vdW": 0.22, "spread": "0.30 eV (88%)"}, "vibrations": "estimated", "log10_prefactor_per_second_at_250_C": 8.5, "notes_on_the_results": {"doubts": ["Its saddle wasn't followed down to the reactants and the products.", "Its product has a HfC₈H₂₃N₄ with no bond to the face or the layer. Whether that would stay wasn't calculated.", "The search met a form of the layer that lies 0.20 eV below the one that it was given, and its energies count from that."]}}, "notes_on_the_results": {"doubts": ["The search met a form of the layer that lies 0.20 eV below the one that it was given, and its energies count from that."]}}}, "comparison": {"about": "These are calculated steps on ideal slabs, and no forecast of whether or where a film grows, even where the methods agree. A rule that we built on such steps called 22 of 50 published cases of selective deposition rightly (44%), where always saying “no selectivity” gets 25. What follows comes from the same states as the rates above. The precursor's uptake is how often an empty site gains it for at least a second. Where the bound molecule stays that long, every collision is assumed to count, less any that a calculated saddle before that state turns back. Otherwise it's the collisions times the chance of its likeliest reaction that leaves its central atom there. It has a range where a product can fall back or carry that atom off, or where the whole molecule, if it ignored its neighbours, would fill most sites but leaves within a second, as the further step that uses that state up takes a second or no time. Where r²SCAN+rVV10 has a by-product leave within that second, its calculated exit is the further step, and gives no range. By our own criterion the inhibitor stays where a lone molecule takes the layer's form within 100 s at 100 Pa, and then can't return to the gas within a second. A form that loses an H to a metal, or an acidic one to a bare metallic nitride's N or a metal's adsorbed O (whose hop to the metal is assumed), stays instead unless it's over 0.2 eV uphill in free energy, with that H adsorbed or gone as H₂ at 0.1 Pa, and always where we lack the H's energy. The layer is then taken to be complete, unless heat removes one of its molecules, or takes one over the top of a scission on a metal (other than a β hydrogen's), within a second, which may only thin it, and the precursor then has no rate. Nor has it where a form that wouldn't last crosses such a top, or loses one of two fragments other than H, sooner than it returns to the gas. Otherwise, where no form stays the surface is taken to be clean, though a few molecules may still break there, and where only another form does, whose layer wasn't calculated, the precursor has no rate. A layer is full by our own cut-off on what a further molecule gains, and a missing molecule's site is as it was before the inhibitor came. Further bonds, cross-links and reactions of a molecule's leftover ligands are left out, and only a few sorts of loss were searched. A form that has given off a by-product is assumed not to return, though on a hydroxylated oxide it might, by taking a neighbouring OH's proton.", "the_inhibitor's_fate": {"W(110)": {"r²SCAN+rVV10": ["thins or decomposes", "thins or decomposes", "thins or decomposes"], "rev-vdW-DF2": ["thins or decomposes", "thins or decomposes", "thins or decomposes"], "optB88-vdW": ["thins or decomposes", "thins or decomposes", "thins or decomposes"]}, "chlorinated HfO₂": {"r²SCAN+rVV10": ["reacts too slowly to stay", "reacts too slowly to stay", "reacts too slowly to stay"], "rev-vdW-DF2": ["reacts too slowly to stay", "reacts too slowly to stay", "reacts too slowly to stay"], "optB88-vdW": ["reacts too slowly to stay", "reacts too slowly to stay", "reacts too slowly to stay"], "HSE06-D3(BJ)": ["reacts too slowly to stay", "reacts too slowly to stay", "reacts too slowly to stay"], "ωB97M-V": ["reacts too slowly to stay", "reacts too slowly to stay", "reacts too slowly to stay"]}}, "at_250_C": {"without the inhibitor": "By r²SCAN+rVV10, on W(110) the precursor binds by 4.0 eV and stays, and is assumed to be taken up at every collision, which is an upper limit, as any barrier on its way in is left out. On chlorinated HfO₂ the precursor soon desorbs, and has no reaction, as far as our few DFT runs show, that leaves its central atom there."}}, "run_times": {"about": "Measured hours of all the calculations that this pair draws on, most of which other records share. A card is a GPU.", "programs": ["dft", "dft", "PET-MAD-S 1.6.0", "dft-python", "simple-dftd3 1.7"], "r²SCAN+rVV10": {"core_hours": 1922.26}, "rev-vdW-DF2": {"core_hours": 234.12}, "optB88-vdW": {"core_hours": 254.62}, "HSE06-D3(BJ)": {"core_hours": 73.03, "card_hours": 0.01}, "ωB97M-V": {"core_hours": 90.41}, "searches, and other runs": {"core_hours": 611.75, "card_hours": 0.18}}}